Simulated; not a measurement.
{"formula": "LaAgCu2F8", "space_group": "I-4", "property": "electric field gradients and quadrupole couplings", "method": {"name": "r²SCAN+U (U = 3 eV on Cu)", "program": "dft", "known_error": "In our tests on 74 crystals, none a known magnet or with a U, 83 quadrupole couplings lay typically 10% from the measured ones, but small ones can be far off, and in four salts with nearly degenerate d orbitals Fe's Mössbauer splittings were mostly 1.6 to 3 times too large."}, "notes": ["The gradients are for atoms at rest. Vzz is the tensor's principal value of largest size. A coupling is the size of eQVzz/h, for the isotope's tabulated quadrupole moment Q (Stone, IAEA, INDC(NDS)-0833, 2021). A site's number counts its element's sites in the structure's order.", "The gradients are those of the magnetic state, whose order, uneven filling of the orbitals or slight distortion can give a site a gradient or an asymmetry that the structure's symmetry forbids. Where it makes a site's atoms differ, the largest is given. An NQR line leaves out the hyperfine field of that order, which would split it.", "The remaining notes are on the crystal's structure and ground state.", "In our tests on five chlorides and bromides, the gap in r²SCAN with a U was up to 1.5 eV too narrow. We have tested no fluoride, whose gap may be several eV too narrow.", "r²SCAN+U can choose the wrong magnetic order, or give one to a crystal that really has none.", "Where Cu is beyond divalent, the gap and the moments can be false: r²SCAN with a U gave both to LaCuO₃, whose films are paramagnetic metals (Wang et al., arXiv:2504.07369, 2025)."], "caution": "The crystal's structure or ground state is in some doubt; see the notes after the results.", "values": {"sites": {"Ag": {"Vzz_1e21_V_per_m2": 0.88, "asymmetry": 0.0}, "La": {"Vzz_1e21_V_per_m2": -2.47, "asymmetry": 0.0, "isotope": "139La", "quadrupole_coupling_size_MHz": 12.3, "highest_NQR_line_MHz": 2.64}, "Cu1": {"Vzz_1e21_V_per_m2": -18.7, "asymmetry": 0.0, "Vzz_axis": "along c", "isotope": "63Cu", "quadrupole_coupling_size_MHz": 99.4, "highest_NQR_line_MHz": 49.7}, "Cu2": {"Vzz_1e21_V_per_m2": -18.3, "asymmetry": 0.0, "Vzz_axis": "along c", "isotope": "63Cu", "quadrupole_coupling_size_MHz": 97.1, "highest_NQR_line_MHz": 48.6}, "F1": {"Vzz_1e21_V_per_m2": 9.39, "asymmetry": 0.53}, "F2": {"Vzz_1e21_V_per_m2": 8.99, "asymmetry": 0.29}}}, "structure": {"cell": {"a": 5.682, "c": 10.367}, "sites": [["Ag", "2a", 0, 0, 0], ["La", "2c", 0, 0.5, 0.25], ["Cu", "2b", 0, 0, 0.5], ["Cu", "2d", 0, 0.5, 0.75], ["F", "8g", 0.1205, 0.2949, 0.4482], ["F", "8g", 0.1437, 0.7882, 0.795]], "relaxed_in": "r²SCAN+U (U = 3 eV on Cu)", "starting_structure": "a calculated one from the Alexandria database"}, "ground_state": {"method": "r²SCAN+U", "program": "dft", "energy_above_hull_meV_per_atom": 93, "magnetic_order": "ferromagnetic", "kind_of_order_is_decided_in_this_method": false}, "notes_on_the_results": {"notes": ["By Löwdin's projections, Cu1's d orbitals hold 9.16 electrons, and dxy + dx²−y² − (dxz + dyz)/2 − dz² is −0.76, with z along the axis of Vzz; Cu2's d orbitals hold 9.16 electrons, and dxy + dx²−y² − (dxz + dyz)/2 − dz² is −0.76, with z along the axis of Vzz. These counts move charge from anions to cations, so they compare only between sites with like neighbours, and to about 0.03 electron. A positive imbalance makes Vzz more positive, but uneven p orbitals, which aren't counted, often outweigh it.", "The remaining notes are on the crystal's structure and ground state.", "The magnetic order is undecided, since the lowest states are too close to rank with confidence.", "The gap depends on the order: in r²SCAN+U and on the same k-points, another state, with opposed spins and no net moment, has a gap that is 0.06 eV wider.", "The electrons with a U may settle in several states, and this is the lowest that a search found in this cell."]}, "run_times": {"this_property": ["r²SCAN+U single point with electric field gradients (12 atoms, 256 k-points, spin-polarised): 23 s on 16 vCPUs (AMD EPYC).", "r²SCAN+U single point (12 atoms, 256 k-points, spin-polarised): 27 s on 16 vCPUs (AMD EPYC).", "Together these used 13 vCPU-minutes."]}}